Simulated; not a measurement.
{"formula": "PbLaBr5", "space_group": "P2_1/m", "property": "electric field gradients and quadrupole couplings", "method": {"name": "r²SCAN+rVV10", "program": "dft", "known_error": "In our tests on 74 crystals, 83 quadrupole couplings of various elements lay typically 10% from the measured ones, and within 25% four times in five, though small ones can be far off."}, "notes": ["The gradients are for atoms at rest. Vzz is the tensor's principal value of largest size. A coupling is the size of eQVzz/h, for the isotope's tabulated quadrupole moment Q (Stone, IAEA, INDC(NDS)-0833, 2021). A site's number counts its element's sites in the structure's order.", "Spin–orbit coupling is left out, which can move the gradients at and beside Pb. In our tests it moved some heavy elements' by next to nothing, and Bi's in Bi₂Se₃ by over half.", "We haven't compared a gradient at Pb with measurement, so the known error doesn't cover it.", "The remaining notes are on the crystal's structure and ground state.", "Without spin–orbit coupling, the gap in r²SCAN+rVV10 of a halide of Tl or Pb is typically about 10% too narrow.", "With spin–orbit coupling a gap in r²SCAN+rVV10 is usually too narrow, so it needn't be nearer the real one than the gap without."], "values": {"sites": {"Pb": {"Vzz_1e21_V_per_m2": 7.66, "asymmetry": 0.28}, "La": {"Vzz_1e21_V_per_m2": -4.62, "asymmetry": 0.79, "isotope": "139La", "quadrupole_coupling_size_MHz": 23.0, "highest_NQR_line_MHz": 4.6}, "Br1": {"Vzz_1e21_V_per_m2": -6.72, "asymmetry": 0.46, "Vzz_axis": "at 63° to its shortest bond (to Pb)", "isotope": "79Br", "quadrupole_coupling_size_MHz": 50.2, "highest_NQR_line_MHz": 26.0}, "Br2": {"Vzz_1e21_V_per_m2": -7.58, "asymmetry": 0.63, "Vzz_axis": "at 71° to its shortest bond (to La)", "isotope": "79Br", "quadrupole_coupling_size_MHz": 56.6, "highest_NQR_line_MHz": 30.1}, "Br3": {"Vzz_1e21_V_per_m2": -12.2, "asymmetry": 0.29, "Vzz_axis": "at 87° to its shortest bond (to La)", "isotope": "79Br", "quadrupole_coupling_size_MHz": 90.9, "highest_NQR_line_MHz": 46.1}, "Br4": {"Vzz_1e21_V_per_m2": -5.92, "asymmetry": 0.53, "Vzz_axis": "at 57° to its shortest bond (to La)", "isotope": "79Br", "quadrupole_coupling_size_MHz": 44.2, "highest_NQR_line_MHz": 23.1}, "Br5": {"Vzz_1e21_V_per_m2": -5.59, "asymmetry": 0.07, "Vzz_axis": "at 76° to its shortest bond (to La)", "isotope": "79Br", "quadrupole_coupling_size_MHz": 41.7, "highest_NQR_line_MHz": 20.9}}}, "structure": {"cell": {"a": 7.848, "b": 4.42, "c": 13.523, "beta": 88.76}, "sites": [["Pb", "2e", 0.0709, 0.25, 0.1426], ["La", "2e", 0.5777, 0.25, 0.6549], ["Br", "2e", 0.1603, 0.25, 0.9284], ["Br", "2e", 0.308, 0.25, 0.4868], ["Br", "2e", 0.649, 0.25, 0.2813], ["Br", "2e", 0.6407, 0.25, 0.8725], ["Br", "2e", 0.9468, 0.25, 0.6739]], "relaxed_in": "r²SCAN+rVV10", "starting_structure": "a calculated one from the Alexandria database"}, "ground_state": {"method": "r²SCAN+rVV10", "program": "dft", "energy_above_hull_meV_per_atom": 66, "magnetic_order": "none"}, "notes_on_the_results": {"notes": ["By Löwdin's projections, Br1's p orbital along the axis of Vzz holds 1.84 electrons, and the two across it 1.75 each on average; Br2's p orbital along the axis of Vzz holds 1.83 electrons, and the two across it 1.76 each on average; Br3's p orbital along the axis of Vzz holds 1.87 electrons, and the two across it 1.75 each on average. These counts move charge from anions to cations, so they compare only between sites with like neighbours, and to about 0.03 electron. In our tests an imbalance of under 0.2 electron followed the gradient poorly."]}, "run_times": {"this_property": ["r²SCAN+rVV10 single point with electric field gradients (14 atoms, 100 k-points): 21 s on 16 vCPUs (Intel Xeon).", "r²SCAN+rVV10 single point (14 atoms, 100 k-points): 16 s on 16 vCPUs (Intel Xeon).", "Together these used 9.9 vCPU-minutes."]}}